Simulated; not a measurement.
{"formula": "InCrF6", "space_group": "C2/m", "property": "effective masses", "method": {"name": "r²SCAN+U+rVV10 without spin–orbit coupling or phonons, as the bare bands' conductivity masses, averaged over each edge's carriers at 300 K", "program": "The DFT code and BoltzTraP2 26.3.1"}, "notes": ["A carrier's mass is the harmonic mean over directions.", "The distance to the next band is the least at one k-point, among the states within 0.1 eV of the edge.", "A density-of-states mass is that of one band with both spins which would hold as many carriers.", "Spin–orbit coupling on its heavy atoms can change the masses markedly.", "The moments are held in their order, which a real crystal may have lost at 300 K. Another order, even of nearly the same energy, can halve or double a heavy mass.", "Values are capped at 50 mₑ. A heavier mass is only rough, and the interpolation's noise can make it far too light.", "These masses can depend strongly on the U, and with the same U two codes differed by a quarter in one of our tests. Real carriers in such a crystal may hop as small polarons, which are left out.", "Coordinates of k are in the reciprocal axes of the conventional cell.", "The remaining notes are on the crystal's structure and ground state.", "In our tests on five chlorides and bromides, the gap in r²SCAN with a U was up to 1.5 eV too narrow. We have tested no fluoride, whose gap may be several eV too narrow.", "r²SCAN+U+rVV10 can choose the wrong magnetic order, or give one to a crystal that really has none."], "caution": "Some of these results are doubtful; see the notes after them.", "structure": {"cell": {"a": 5.073, "b": 8.087, "c": 5.015, "beta": 102.94}, "sites": [["In", "2a", 0, 0, 0], ["Cr", "2d", 0, 0.5, 0.5], ["F", "4i", 0.2416, 0, 0.7208], ["F", "8j", 0.2192, 0.345, 0.7449]], "relaxed_in": "r²SCAN+U+rVV10 (U = 1 eV on Cr)", "starting_structure": "a calculated one from the Alexandria database"}, "values": {"electron_mass_mₑ": 2.0, "electron_masses_by_direction_mₑ": {"at 2° from [10−1]": 0.98, "along [101]": 2.4, "along b": 32}, "electron_mass_within_layers_mₑ": 1.4, "electron_density_of_states_mass_mₑ": 3.1, "effective_density_of_conduction_states_at_300_K_per_cm3": 1.4e+20, "conduction_bottom_at": "near k = (0.47, 0, −0.47)", "distance_to_the_next_conduction_band_of_its_spin_eV": 0.36, "distance_to_the_conduction_bottom_of_the_other_spin_eV": 0.33, "hole_mass_mₑ": 11, "hole_masses_by_direction_mₑ": {"along [10−1]": 5.8, "along [101]": 9.6, "along b": "over 50"}, "hole_mass_within_layers_mₑ": 7.2, "hole_density_of_states_mass_mₑ": 13, "effective_density_of_valence_states_at_300_K_per_cm3": 1.2e+21, "valence_top_at": "zone-boundary point k = (0, 1, 0)", "distance_to_the_next_valence_band_of_its_spin_eV": 0.0, "distance_to_the_valence_top_of_the_other_spin_eV": 2.05}, "ground_state": {"method": "r²SCAN+U+rVV10", "program": "dft", "energy_above_hull_meV_per_atom": 66, "magnetic_order": "ferromagnetic", "kind_of_order_is_decided_in_this_method": false}, "notes_on_the_results": {"notes": ["Holes, whose edge lies at the zone-boundary point k = (0, 1, 0): 5.76 mₑ along [10−1], 9.59 along [101] and 340 along b, with a harmonic mean of 10.7. Within the layers the mass runs from 5.76 mₑ along [10−1] to 9.59 along [101], with a harmonic mean of 7.20. Their density-of-states mass, that of one band with both spins which would hold as many carriers as all their valleys do, is 13.5 mₑ. At the edge's own wavevector, the next band of its spin lies 0.22 eV lower. Among the states within 0.1 eV of the edge, that vertical distance falls to zero. The other spin's edge lies about 2.05 eV lower.", "The remaining notes are on the crystal's structure and ground state.", "Another structure of this formula, one from Alexandria in space group R-3, lies 65 meV per atom below the crystal.", "The magnetic order is undecided, since the lowest states are too close to rank with confidence."], "on_the_method": {"known_error": "We have no test on magnets or on bands as narrow as its holes', whose masses depend strongly on the functional and the U, and whose real carriers often hop as small polarons."}}, "run_times": {"this_property": ["r²SCAN+U+rVV10 single point with band energies, 6 runs (8 atoms, 8×8×8 k-mesh, spin-polarised): from 10 s (bands at 1 k-point) to 16 s (bands at 320 k-points) on 16 vCPUs (AMD EPYC), summing to 78 s.", "BoltzTraP2, band interpolation and Boltzmann transport (8 atoms, 6 bands, 655 irreducible k-points): 11 s on 4 vCPUs (AMD EPYC).", "Together these used 22 vCPU-minutes."]}}